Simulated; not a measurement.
{"material": "monolayer ZrSe₂ on Ag(110)", "family": "contacts to monolayer semiconductors", "design": {"channel": "ZrSe2", "contact": "Ag", "face": "(110)"}, "system": "monolayer ZrSe₂ on Ag(110)", "channel": "ZrSe₂", "contact": "Ag", "contact_structure": "fcc", "contact_face": "(110)", "method": "One unstrained sheet on a slab of the contact, relaxed in r²SCAN+rVV10 by our DFT code, with 0.1 eV of Gaussian smearing, from a structure that the learned potential PET-MAD had chosen and relaxed. The Fermi level and the electrostatic potential are from r²SCAN+rVV10 single points in our DFT code. The work of separation is from r²SCAN+rVV10 single points on the whole and its two parts, in our DFT code. The free sheet's HSE06 band edges, from our DFT code, with corrections for spin–orbit coupling and the k-mesh from r²SCAN+rVV10 in VASP 6.6.1 (our patched build), are placed by the electrostatic potential at the sheet's innermost atoms. The values are the cells' weighted mean. The sheet can shift the work function even of this contact's underside, so that is taken from a single point on each bare slab, with the contact's atoms left in place, in r²SCAN+rVV10 in our DFT code. The change in the vacuum level is counted from that bare underside too, so it includes any change that the sheet makes by moving the contact's top atoms.", "check_against_measurements": {"summary": "Against published spectra of 18 monolayers on clean conductors (such as those of Bruix et al.), hole barriers were 0.20 eV off (root mean square, and 0.64 at worst), and the change from one channel to another 0.13 eV off, while three monolayer transistors' electron barriers (Xing et al. and Liu et al.) were 0.16 to 0.63 eV under the calculated ones. The change from one contact to another is much less sure: in those spectra it was 0.23 eV off, no better than predicting no change (0.20), and in devices, mostly of thicker flakes that were calculated as one sheet, it was 0.34 eV off against 0.42, a gain that rests on one laboratory's series, with only 5 of 14 large calculated changes measured at half their size or more. One more measured contact gave no result, as its relaxation didn't settle. A later comparison, with one spectrum each of MoSSe, WSSe, PtTe₂, phosphorene, arsenene and PbI₂ (such as that of Sakano et al.), was worse: their hole barriers were 0.38 eV off (0.73 for phosphorene), and a change of channel 0.41 eV, against 0.73 for predicting none. Beyond those, only the dichalcogenides of Mo and W, PtSe₂, InSe and GaSe were compared. The other properties, the metallic compounds and most of the other contacts weren't.", "properties": {"electron barrier": {"bar": "missed, with an error of 0.23 eV in a change of contact in spectra, against 0.20 for predicting no change, though it met the bar in devices and, over all the spectra, for a change of channel", "least_change_taken_as_resolved": "0.45 eV"}, "hole barrier": {"bar": "missed, with an error of 0.23 eV in a change of contact in spectra, against 0.20 for predicting no change, though it met the bar in devices and, over all the spectra, for a change of channel", "least_change_taken_as_resolved": "0.45 eV"}}, "failed": {"a barrier's change between two contacts, against spectra": "an error in a change of 0.23 eV, against a bar of 0.40 and 0.20 for predicting no change, though it beat that against devices"}}, "limits": "This is an ideal, clean and static contact to an undoped sheet, unlike a metal that is evaporated straight onto one. The free sheet's edges are moved rigidly, which leaves out the contact's screening of the gap and the mixing of their states. Barriers read from transistors can be far lower. Only pure Fe, Co and Ni have spin, and no charge density wave is looked for, though a contact's free top layer can relax into one. A thin slab's work function and the change in its vacuum level swing with its thickness, and the sheet can settle differently on each slab. Here the two slabs' changes are 0.13 eV apart (3.2% of the work function).", "caution": "Some of these results are doubtful; see the notes after them.", "definitions": "The electron barrier is the sheet's conduction edge less the Fermi level, and the hole barrier the Fermi level less its valence edge. The spacing is between the two facing planes of atoms. The work of separation parts the two without letting either relax.", "free_sheet": {"structure": "1T", "lattice_A": [3.792, 3.792], "ionisation_energy_eV": 6.015, "electron_affinity_eV": 4.972}, "values": {"electron_barrier_eV": null, "hole_barrier_eV": null, "work_function_of_slab_underside_eV": 4.208, "vacuum_level_change_on_adding_sheet_eV": 0.824, "rigid_work_of_separation_J_per_m2": 0.895, "spacing_between_outer_planes_A": 2.373}, "cells": [{"contact_thickness": "6 planes", "contact_strains": [0.0068, -0.0224], "area_A2": 161.91, "weight": 0.5, "values": {"electron_barrier_eV": null, "hole_barrier_eV": null, "work_function_of_slab_underside_eV": 4.23, "vacuum_level_change_on_adding_sheet_eV": 0.757, "rigid_work_of_separation_J_per_m2": 0.915, "spacing_between_outer_planes_A": 2.355}, "largest_force_eV_per_A": 0.013, "structure_from_learned_potential": {"cell_A": [[-1.896, 9.853, 0.0], [-15.169, -6.568, 0.0], [0.0, 0.0, 26.876]], "symbols": ["Zr", "Se", "Se", "Zr", "Se", "Se", "Zr", "Se", "Se", "Zr", "Se", "Se", "Zr", "Se", "Se", "Zr", "Se", "Se", "Zr", "Se", "Se", "Zr", "Se", "Se", "Zr", "Se", "Se", "Zr", "Se", "Se", "Zr", "Se", "Se", "Zr", "Se", "Se", "Zr", "Se", "Se", "Ag", "Ag", "Ag", "Ag", "Ag", "Ag", "Ag", "Ag", "Ag", "Ag", "Ag", "Ag", "Ag", "Ag", "Ag", "Ag", "Ag", "Ag", "Ag", "Ag", "Ag", "Ag", "Ag", "Ag", "Ag", "Ag", "Ag", "Ag", "Ag", "Ag", "Ag", "Ag", "Ag", "Ag", "Ag", "Ag", "Ag", "Ag", "Ag", "Ag", "Ag", "Ag", "Ag", "Ag", "Ag", "Ag", "Ag", "Ag", "Ag", "Ag", "Ag", "Ag", "Ag", "Ag", "Ag", "Ag", "Ag", "Ag", "Ag", "Ag", "Ag", "Ag", "Ag", "Ag", "Ag", "Ag", "Ag", "Ag", "Ag", "Ag", "Ag", "Ag", "Ag", "Ag", "Ag", "Ag", "Ag", "Ag", "Ag", "Ag", "Ag", "Ag", "Ag", "Ag"], "positions_A": [[-19.819, -2.813, 18.247], [-19.763, -0.63, 19.803], [-17.925, -1.745, 16.594], [-21.687, 0.44, 18.283], [-21.673, 2.651, 19.812], [-19.824, 1.544, 16.593], [-16.008, -2.84, 18.214], [-16.023, -0.647, 19.762], [-14.095, -1.707, 16.614], [-17.909, 0.469, 18.205], [-17.885, 2.65, 19.762], [-15.997, 1.547, 16.586], [-19.799, 3.72, 18.236], [-19.788, 5.928, 19.766], [-17.911, 4.84, 16.57], [-14.112, 0.457, 18.254], [-14.15, 2.649, 19.802], [-12.195, 1.586, 16.693], [-15.999, 3.759, 18.202], [-16.014, 5.934, 19.769], [-14.069, 4.84, 16.62], [-10.301, 0.464, 18.292], [-10.318, 2.652, 19.854], [-8.414, 1.557, 16.645], [-12.219, 3.756, 18.317], [-12.245, 5.951, 19.855], [-10.315, 4.861, 16.742], [-14.095, 7.043, 18.245], [-14.125, 9.22, 19.815], [-12.177, 8.127, 16.643], [-6.545, 0.482, 18.303], [-6.5, 2.667, 19.854], [-4.659, 1.542, 16.658], [-8.407, 3.734, 18.306], [-8.407, 5.936, 19.851], [-6.546, 4.837, 16.627], [-10.331, 7.051, 18.334], [-10.319, 9.242, 19.876], [-8.439, 8.126, 16.727], [-0.002, 0.004, 14.247], [-0.95, 4.925, 14.249], [-2.57, 1.174, 14.252], [-3.512, 6.103, 14.224], [-5.141, 2.342, 14.17], [-6.77, -1.405, 14.16], [-6.085, 7.258, 14.268], [-7.716, 3.503, 14.294], [-9.356, -0.229, 14.293], [-10.989, -3.969, 14.262], [-10.304, 4.69, 14.157], [-11.938, 0.937, 14.159], [-13.558, -2.808, 14.187], [-14.504, 2.117, 14.241], [-13.074, -5.275, 12.813], [-14.034, -0.351, 12.795], [-0.48, 2.458, 12.802], [-1.425, 7.393, 12.809], [-3.041, 3.638, 12.803], [-4.659, -0.125, 12.806], [-3.992, 8.561, 12.818], [-5.626, 4.806, 12.821], [-7.262, 1.053, 12.82], [-8.887, -2.693, 12.821], [-8.18, 5.975, 12.822], [-9.808, 2.228, 12.82], [-11.438, -1.518, 12.81], [-12.411, 3.407, 12.809], [-10.971, -3.988, 11.342], [-11.919, 0.938, 11.342], [-13.544, -2.815, 11.342], [-14.492, 2.111, 11.342], [-16.117, -1.642, 11.342], [-2.573, 1.173, 11.342], [0.0, 0.0, 11.342], [-3.521, 6.099, 11.342], [-5.147, 2.346, 11.342], [-6.772, -1.408, 11.342], [-6.095, 7.272, 11.342], [-7.72, 3.519, 11.342], [-9.345, -0.235, 11.342], [-10.293, 4.692, 11.342], [-8.871, -2.698, 9.869], [-9.819, 2.229, 9.869], [-11.445, -1.525, 9.869], [-12.393, 3.402, 9.869], [-14.018, -0.352, 9.869], [-15.643, -4.105, 9.869], [-13.07, -5.278, 9.869], [-16.591, 0.821, 9.869], [-3.047, 3.636, 9.869], [-4.673, -0.117, 9.869], [-3.996, 8.562, 9.869], [-5.621, 4.809, 9.869], [-7.246, 1.056, 9.869], [-8.194, 5.982, 9.869], [-6.772, -1.408, 8.36], [-7.72, 3.519, 8.36], [-9.345, -0.235, 8.36], [-10.293, 4.692, 8.36], [-11.919, 0.938, 8.36], [-13.544, -2.815, 8.36], [-10.971, -3.988, 8.36], [-14.492, 2.111, 8.36], [-0.948, 4.926, 8.36], [-2.573, 1.173, 8.36], [0.0, 0.0, 8.36], [-3.521, 6.099, 8.36], [-5.147, 2.346, 8.36], [-6.095, 7.272, 8.36], [-4.673, -0.117, 7.0], [-5.621, 4.809, 7.0], [-7.246, 1.056, 7.0], [-8.194, 5.982, 7.0], [-9.819, 2.229, 7.0], [-11.445, -1.525, 7.0], [-8.871, -2.698, 7.0], [-12.393, 3.402, 7.0], [-14.018, -0.352, 7.0], [-15.643, -4.105, 7.0], [-13.07, -5.278, 7.0], [-16.591, 0.821, 7.0], [-3.047, 3.636, 7.0], [-3.996, 8.562, 7.0]]}, "structure_after_dft": {"cell_A": [[-1.896, 9.853, 0.0], [-15.169, -6.568, 0.0], [0.0, 0.0, 26.876]], "symbols": ["Zr", "Se", "Se", "Zr", "Se", "Se", "Zr", "Se", "Se", "Zr", "Se", "Se", "Zr", "Se", "Se", "Zr", "Se", "Se", "Zr", "Se", "Se", "Zr", "Se", "Se", "Zr", "Se", "Se", "Zr", "Se", "Se", "Zr", "Se", "Se", "Zr", "Se", "Se", "Zr", "Se", "Se", "Ag", "Ag", "Ag", "Ag", "Ag", "Ag", "Ag", "Ag", "Ag", "Ag", "Ag", "Ag", "Ag", "Ag", "Ag", "Ag", "Ag", "Ag", "Ag", "Ag", "Ag", "Ag", "Ag", "Ag", "Ag", "Ag", "Ag", "Ag", "Ag", "Ag", "Ag", "Ag", "Ag", "Ag", "Ag", "Ag", "Ag", "Ag", "Ag", "Ag", "Ag", "Ag", "Ag", "Ag", "Ag", "Ag", "Ag", "Ag", "Ag", "Ag", "Ag", "Ag", "Ag", "Ag", "Ag", "Ag", "Ag", "Ag", "Ag", "Ag", "Ag", "Ag", "Ag", "Ag", "Ag", "Ag", "Ag", "Ag", "Ag", "Ag", "Ag", "Ag", "Ag", "Ag", "Ag", "Ag", "Ag", "Ag", "Ag", "Ag", "Ag", "Ag", "Ag", "Ag"], "positions_A": [[-19.817, -2.829, 18.167], [-19.772, -0.634, 19.707], [-17.933, -1.74, 16.494], [-21.682, 0.444, 18.179], [-21.663, 2.645, 19.721], [-19.831, 1.544, 16.492], [-16.013, -2.823, 18.12], [-16.03, -0.642, 19.673], [-14.108, -1.693, 16.524], [-17.921, 0.456, 18.11], [-17.894, 2.644, 19.66], [-15.999, 1.549, 16.487], [-19.798, 3.731, 18.134], [-19.784, 5.928, 19.673], [-17.921, 4.843, 16.47], [-14.119, 0.475, 18.181], [-14.163, 2.658, 19.725], [-12.206, 1.598, 16.617], [-16.016, 3.748, 18.103], [-16.024, 5.931, 19.659], [-14.059, 4.828, 16.531], [-10.299, 0.462, 18.192], [-10.311, 2.643, 19.758], [-8.401, 1.542, 16.557], [-12.222, 3.761, 18.259], [-12.262, 5.96, 19.782], [-10.328, 4.865, 16.668], [-14.106, 7.036, 18.142], [-14.128, 9.213, 19.708], [-12.161, 8.113, 16.558], [-6.54, 0.465, 18.242], [-6.506, 2.666, 19.768], [-4.672, 1.54, 16.573], [-8.4, 3.735, 18.206], [-8.395, 5.928, 19.76], [-6.543, 4.826, 16.531], [-10.328, 7.042, 18.282], [-10.332, 9.245, 19.802], [-8.455, 8.126, 16.648], [0.016, 0.006, 14.218], [-0.946, 4.906, 14.219], [-2.567, 1.16, 14.232], [-3.507, 6.102, 14.188], [-5.137, 2.344, 14.134], [-6.767, -1.409, 14.113], [-6.085, 7.264, 14.245], [-7.717, 3.516, 14.276], [-9.355, -0.229, 14.273], [-10.988, -3.985, 14.226], [-10.296, 4.698, 14.114], [-11.922, 0.948, 14.127], [-13.538, -2.806, 14.162], [-14.5, 2.1, 14.2], [-13.072, -5.274, 12.821], [-14.03, -0.355, 12.807], [-0.475, 2.453, 12.817], [-1.422, 7.389, 12.817], [-3.034, 3.63, 12.811], [-4.652, -0.128, 12.813], [-3.986, 8.558, 12.83], [-5.622, 4.808, 12.832], [-7.261, 1.059, 12.828], [-8.89, -2.689, 12.82], [-8.174, 5.974, 12.819], [-9.803, 2.231, 12.826], [-11.436, -1.514, 12.822], [-12.41, 3.408, 12.812], [-10.971, -3.988, 11.36], [-11.919, 0.938, 11.36], [-13.544, -2.815, 11.36], [-14.492, 2.111, 11.36], [-16.117, -1.642, 11.36], [-2.573, 1.173, 11.36], [0.0, 0.0, 11.36], [-3.521, 6.099, 11.36], [-5.147, 2.346, 11.36], [-6.772, -1.408, 11.36], [-6.095, 7.272, 11.36], [-7.72, 3.519, 11.36], [-9.345, -0.235, 11.36], [-10.293, 4.692, 11.36], [-8.871, -2.698, 9.923], [-9.819, 2.229, 9.923], [-11.445, -1.525, 9.923], [-12.393, 3.402, 9.923], [-14.018, -0.352, 9.923], [-15.643, -4.105, 9.923], [-13.07, -5.278, 9.923], [-16.591, 0.821, 9.923], [-3.047, 3.636, 9.923], [-4.673, -0.117, 9.923], [-3.996, 8.562, 9.923], [-5.621, 4.809, 9.923], [-7.246, 1.056, 9.923], [-8.194, 5.982, 9.923], [-6.772, -1.408, 8.436], [-7.72, 3.519, 8.436], [-9.345, -0.235, 8.436], [-10.293, 4.692, 8.436], [-11.919, 0.938, 8.436], [-13.544, -2.815, 8.436], [-10.971, -3.988, 8.436], [-14.492, 2.111, 8.436], [-0.948, 4.926, 8.436], [-2.573, 1.173, 8.436], [0.0, 0.0, 8.436], [-3.521, 6.099, 8.436], [-5.147, 2.346, 8.436], [-6.095, 7.272, 8.436], [-4.673, -0.117, 7.096], [-5.621, 4.809, 7.096], [-7.246, 1.056, 7.096], [-8.194, 5.982, 7.096], [-9.819, 2.229, 7.096], [-11.445, -1.525, 7.096], [-8.871, -2.698, 7.096], [-12.393, 3.402, 7.096], [-14.018, -0.352, 7.096], [-15.643, -4.105, 7.096], [-13.07, -5.278, 7.096], [-16.591, 0.821, 7.096], [-3.047, 3.636, 7.096], [-3.996, 8.562, 7.096]]}}, {"contact_thickness": "7 planes", "contact_strains": [0.0068, -0.0224], "area_A2": 161.91, "weight": 0.5, "values": {"electron_barrier_eV": null, "hole_barrier_eV": null, "work_function_of_slab_underside_eV": 4.187, "vacuum_level_change_on_adding_sheet_eV": 0.892, "rigid_work_of_separation_J_per_m2": 0.875, "spacing_between_outer_planes_A": 2.39}, "largest_force_eV_per_A": 0.028, "structure_from_learned_potential": {"cell_A": [[-1.896, 9.853, 0.0], [-15.169, -6.568, 0.0], [0.0, 0.0, 28.338]], "symbols": ["Zr", "Se", "Se", "Zr", "Se", "Se", "Zr", "Se", "Se", "Zr", "Se", "Se", "Zr", "Se", "Se", "Zr", "Se", "Se", "Zr", "Se", "Se", "Zr", "Se", "Se", "Zr", "Se", "Se", "Zr", "Se", "Se", "Zr", "Se", "Se", "Zr", "Se", "Se", "Zr", "Se", "Se", "Ag", "Ag", "Ag", "Ag", "Ag", "Ag", "Ag", "Ag", "Ag", "Ag", "Ag", "Ag", "Ag", "Ag", "Ag", "Ag", "Ag", "Ag", "Ag", "Ag", "Ag", "Ag", "Ag", "Ag", "Ag", "Ag", "Ag", "Ag", "Ag", "Ag", "Ag", "Ag", "Ag", "Ag", "Ag", "Ag", "Ag", "Ag", "Ag", "Ag", "Ag", "Ag", "Ag", "Ag", "Ag", "Ag", "Ag", "Ag", "Ag", "Ag", "Ag", "Ag", "Ag", "Ag", "Ag", "Ag", "Ag", "Ag", "Ag", "Ag", "Ag", "Ag", "Ag", "Ag", "Ag", "Ag", "Ag", "Ag", "Ag", "Ag", "Ag", "Ag", "Ag", "Ag", "Ag", "Ag", "Ag", "Ag", "Ag", "Ag", "Ag", "Ag", "Ag", "Ag", "Ag", "Ag", "Ag", "Ag", "Ag", "Ag", "Ag", "Ag", "Ag", "Ag", "Ag", "Ag", "Ag", "Ag"], "positions_A": [[-19.82, -2.811, 19.71], [-19.765, -0.629, 21.266], [-17.927, -1.745, 18.056], [-21.688, 0.44, 19.745], [-21.674, 2.651, 21.274], [-19.825, 1.545, 18.055], [-16.01, -2.84, 19.676], [-16.025, -0.646, 21.224], [-14.098, -1.706, 18.076], [-17.911, 0.47, 19.666], [-17.886, 2.651, 21.224], [-16.0, 1.548, 18.046], [-19.8, 3.72, 19.698], [-19.79, 5.928, 21.228], [-17.913, 4.841, 18.031], [-14.114, 0.458, 19.715], [-14.152, 2.649, 21.264], [-12.196, 1.586, 18.155], [-16.0, 3.76, 19.663], [-16.016, 5.935, 21.23], [-14.071, 4.84, 18.082], [-10.302, 0.464, 19.754], [-10.32, 2.652, 21.316], [-8.416, 1.557, 18.106], [-12.22, 3.757, 19.778], [-12.247, 5.951, 21.317], [-10.317, 4.861, 18.203], [-14.096, 7.043, 19.707], [-14.127, 9.221, 21.277], [-12.178, 8.127, 18.104], [-6.546, 0.483, 19.766], [-6.501, 2.667, 21.316], [-4.661, 1.542, 18.121], [-8.409, 3.734, 19.768], [-8.409, 5.936, 21.313], [-6.548, 4.838, 18.088], [-10.332, 7.052, 19.796], [-10.321, 9.242, 21.338], [-8.441, 8.126, 18.189], [-0.002, 0.002, 15.713], [-0.95, 4.925, 15.714], [-2.57, 1.173, 15.719], [-3.512, 6.102, 15.69], [-5.14, 2.341, 15.635], [-6.77, -1.407, 15.623], [-6.085, 7.256, 15.734], [-7.715, 3.503, 15.758], [-9.355, -0.229, 15.757], [-10.988, -3.97, 15.726], [-10.303, 4.691, 15.619], [-11.937, 0.938, 15.623], [-13.558, -2.809, 15.654], [-14.504, 2.116, 15.706], [-13.075, -5.276, 14.279], [-14.034, -0.352, 14.26], [-0.48, 2.458, 14.267], [-1.425, 7.392, 14.273], [-3.04, 3.637, 14.268], [-4.658, -0.126, 14.27], [-3.993, 8.561, 14.283], [-5.625, 4.806, 14.286], [-7.261, 1.053, 14.285], [-8.888, -2.693, 14.284], [-8.179, 5.974, 14.285], [-9.807, 2.228, 14.283], [-11.438, -1.519, 14.276], [-12.411, 3.407, 14.273], [-10.971, -3.988, 12.812], [-11.919, 0.938, 12.812], [-13.544, -2.815, 12.812], [-14.492, 2.111, 12.812], [-16.117, -1.642, 12.812], [-2.573, 1.173, 12.812], [0.0, 0.0, 12.812], [-3.521, 6.099, 12.812], [-5.147, 2.346, 12.812], [-6.772, -1.408, 12.812], [-6.095, 7.272, 12.812], [-7.72, 3.519, 12.812], [-9.345, -0.235, 12.812], [-10.293, 4.692, 12.812], [-8.871, -2.698, 11.317], [-9.819, 2.229, 11.317], [-11.445, -1.525, 11.317], [-12.393, 3.402, 11.317], [-14.018, -0.352, 11.317], [-15.643, -4.105, 11.317], [-13.07, -5.278, 11.317], [-16.591, 0.821, 11.317], [-3.047, 3.636, 11.317], [-4.673, -0.117, 11.317], [-3.996, 8.562, 11.317], [-5.621, 4.809, 11.317], [-7.246, 1.056, 11.317], [-8.194, 5.982, 11.317], [-6.772, -1.408, 9.876], [-7.72, 3.519, 9.876], [-9.345, -0.235, 9.876], [-10.293, 4.692, 9.876], [-11.919, 0.938, 9.876], [-13.544, -2.815, 9.876], [-10.971, -3.988, 9.876], [-14.492, 2.111, 9.876], [-0.948, 4.926, 9.876], [-2.573, 1.173, 9.876], [0.0, 0.0, 9.876], [-3.521, 6.099, 9.876], [-5.147, 2.346, 9.876], [-6.095, 7.272, 9.876], [-4.673, -0.117, 8.344], [-5.621, 4.809, 8.344], [-7.246, 1.056, 8.344], [-8.194, 5.982, 8.344], [-9.819, 2.229, 8.344], [-11.445, -1.525, 8.344], [-8.871, -2.698, 8.344], [-12.393, 3.402, 8.344], [-14.018, -0.352, 8.344], [-15.643, -4.105, 8.344], [-13.07, -5.278, 8.344], [-16.591, 0.821, 8.344], [-3.047, 3.636, 8.344], [-3.996, 8.562, 8.344], [-2.573, 1.173, 7.0], [-3.521, 6.099, 7.0], [-5.147, 2.346, 7.0], [-6.095, 7.272, 7.0], [-7.72, 3.519, 7.0], [-9.345, -0.235, 7.0], [-6.772, -1.408, 7.0], [-10.293, 4.692, 7.0], [-11.919, 0.938, 7.0], [-13.544, -2.815, 7.0], [-10.971, -3.988, 7.0], [-14.492, 2.111, 7.0], [-16.117, -1.642, 7.0], [-15.169, -6.568, 7.0]]}, "structure_after_dft": {"cell_A": [[-1.896, 9.853, 0.0], [-15.169, -6.568, 0.0], [0.0, 0.0, 28.338]], "symbols": ["Zr", "Se", "Se", "Zr", "Se", "Se", "Zr", "Se", "Se", "Zr", "Se", "Se", "Zr", "Se", "Se", "Zr", "Se", "Se", "Zr", "Se", "Se", "Zr", "Se", "Se", "Zr", "Se", "Se", "Zr", "Se", "Se", "Zr", "Se", "Se", "Zr", "Se", "Se", "Zr", "Se", "Se", "Ag", "Ag", "Ag", "Ag", "Ag", "Ag", "Ag", "Ag", "Ag", "Ag", "Ag", "Ag", "Ag", "Ag", "Ag", "Ag", "Ag", "Ag", "Ag", "Ag", "Ag", "Ag", "Ag", "Ag", "Ag", "Ag", "Ag", "Ag", "Ag", "Ag", "Ag", "Ag", "Ag", "Ag", "Ag", "Ag", "Ag", "Ag", "Ag", "Ag", "Ag", "Ag", "Ag", "Ag", "Ag", "Ag", "Ag", "Ag", "Ag", "Ag", "Ag", "Ag", "Ag", "Ag", "Ag", "Ag", "Ag", "Ag", "Ag", "Ag", "Ag", "Ag", "Ag", "Ag", "Ag", "Ag", "Ag", "Ag", "Ag", "Ag", "Ag", "Ag", "Ag", "Ag", "Ag", "Ag", "Ag", "Ag", "Ag", "Ag", "Ag", "Ag", "Ag", "Ag", "Ag", "Ag", "Ag", "Ag", "Ag", "Ag", "Ag", "Ag", "Ag", "Ag", "Ag", "Ag", "Ag", "Ag"], "positions_A": [[-19.818, -2.83, 19.662], [-19.772, -0.634, 21.206], [-17.931, -1.736, 17.998], [-21.688, 0.454, 19.687], [-21.664, 2.649, 21.23], [-19.833, 1.546, 18.004], [-16.009, -2.817, 19.616], [-16.026, -0.64, 21.172], [-14.098, -1.697, 18.03], [-17.921, 0.454, 19.611], [-17.896, 2.645, 21.164], [-15.997, 1.552, 17.995], [-19.799, 3.74, 19.638], [-19.782, 5.933, 21.176], [-17.916, 4.841, 17.98], [-14.11, 0.478, 19.675], [-14.157, 2.656, 21.226], [-12.198, 1.596, 18.119], [-16.013, 3.744, 19.61], [-16.026, 5.932, 21.165], [-14.058, 4.831, 18.041], [-10.301, 0.464, 19.7], [-10.313, 2.642, 21.27], [-8.405, 1.548, 18.07], [-12.214, 3.764, 19.754], [-12.255, 5.956, 21.285], [-10.323, 4.863, 18.168], [-14.103, 7.033, 19.651], [-14.129, 9.213, 21.217], [-12.163, 8.117, 18.07], [-6.54, 0.465, 19.736], [-6.504, 2.665, 21.267], [-4.669, 1.542, 18.075], [-8.406, 3.743, 19.716], [-8.397, 5.93, 21.274], [-6.548, 4.83, 18.044], [-10.324, 7.044, 19.776], [-10.327, 9.242, 21.302], [-8.451, 8.125, 18.149], [0.011, 0.009, 15.69], [-0.95, 4.908, 15.683], [-2.569, 1.16, 15.7], [-3.51, 6.1, 15.662], [-5.139, 2.345, 15.61], [-6.769, -1.411, 15.59], [-6.084, 7.263, 15.717], [-7.716, 3.515, 15.748], [-9.354, -0.23, 15.743], [-10.989, -3.984, 15.697], [-10.299, 4.695, 15.592], [-11.926, 0.948, 15.604], [-13.543, -2.805, 15.638], [-14.504, 2.102, 15.668], [-13.074, -5.272, 14.262], [-14.032, -0.354, 14.245], [-0.477, 2.455, 14.256], [-1.425, 7.39, 14.257], [-3.037, 3.63, 14.248], [-4.654, -0.127, 14.25], [-3.989, 8.559, 14.272], [-5.623, 4.809, 14.273], [-7.26, 1.058, 14.27], [-8.89, -2.691, 14.258], [-8.176, 5.974, 14.259], [-9.803, 2.23, 14.265], [-11.437, -1.515, 14.264], [-12.41, 3.406, 14.247], [-10.971, -3.988, 12.813], [-11.919, 0.938, 12.813], [-13.544, -2.815, 12.813], [-14.492, 2.111, 12.813], [-16.117, -1.642, 12.813], [-2.573, 1.173, 12.813], [0.0, 0.0, 12.813], [-3.521, 6.099, 12.813], [-5.147, 2.346, 12.813], [-6.772, -1.408, 12.813], [-6.095, 7.272, 12.813], [-7.72, 3.519, 12.813], [-9.345, -0.235, 12.813], [-10.293, 4.692, 12.813], [-8.871, -2.698, 11.332], [-9.819, 2.229, 11.332], [-11.445, -1.525, 11.332], [-12.393, 3.402, 11.332], [-14.018, -0.352, 11.332], [-15.643, -4.105, 11.332], [-13.07, -5.278, 11.332], [-16.591, 0.821, 11.332], [-3.047, 3.636, 11.332], [-4.673, -0.117, 11.332], [-3.996, 8.562, 11.332], [-5.621, 4.809, 11.332], [-7.246, 1.056, 11.332], [-8.194, 5.982, 11.332], [-6.772, -1.408, 9.915], [-7.72, 3.519, 9.915], [-9.345, -0.235, 9.915], [-10.293, 4.692, 9.915], [-11.919, 0.938, 9.915], [-13.544, -2.815, 9.915], [-10.971, -3.988, 9.915], [-14.492, 2.111, 9.915], [-0.948, 4.926, 9.915], [-2.573, 1.173, 9.915], [0.0, 0.0, 9.915], [-3.521, 6.099, 9.915], [-5.147, 2.346, 9.915], [-6.095, 7.272, 9.915], [-4.673, -0.117, 8.397], [-5.621, 4.809, 8.397], [-7.246, 1.056, 8.397], [-8.194, 5.982, 8.397], [-9.819, 2.229, 8.397], [-11.445, -1.525, 8.397], [-8.871, -2.698, 8.397], [-12.393, 3.402, 8.397], [-14.018, -0.352, 8.397], [-15.643, -4.105, 8.397], [-13.07, -5.278, 8.397], [-16.591, 0.821, 8.397], [-3.047, 3.636, 8.397], [-3.996, 8.562, 8.397], [-2.573, 1.173, 7.056], [-3.521, 6.099, 7.056], [-5.147, 2.346, 7.056], [-6.095, 7.272, 7.056], [-7.72, 3.519, 7.056], [-9.345, -0.235, 7.056], [-6.772, -1.408, 7.056], [-10.293, 4.692, 7.056], [-11.919, 0.938, 7.056], [-13.544, -2.815, 7.056], [-10.971, -3.988, 7.056], [-14.492, 2.111, 7.056], [-16.117, -1.642, 7.056], [-15.169, -6.568, 7.056]]}}], "notes_on_the_results": {"why_null": "Values of electron_barrier_eV and hole_barrier_eV that aren't known to be sound are left out.", "notes": ["some of the sheet's atoms lie about a bond's length from the contact's, so mixed states may lie in its gap"]}, "run_times": ["starting structure from the learned potential PET-MAD, 2 runs (123 to 137 atoms): 69 to 78 s each on 16 vCPUs (AMD EPYC).", "r²SCAN+rVV10 relaxation in our DFT code, 2 runs (123 to 137 atoms): 708 to 1,060 s each on 60 vCPUs (Intel Xeon).", "r²SCAN+rVV10 single point in our DFT code, 2 runs (123 to 137 atoms): 230 to 329 s each on 60 vCPUs (AMD EPYC, Intel Xeon).", "r²SCAN+rVV10 single points on the whole and its two parts in our DFT code, 2 runs (123 to 137 atoms): 337 to 636 s each on 60 vCPUs (AMD EPYC, Intel Xeon).", "single point in r²SCAN+rVV10, in our DFT code (84 atoms): 166 s on 16 vCPUs (AMD EPYC).", "single point in r²SCAN+rVV10, in our DFT code (98 atoms): 85 s on 32 vCPUs (AMD EPYC)."]}